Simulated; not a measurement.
{"formula": "Ag3F4", "space_group": "P6_3/m", "property": "magnetocrystalline anisotropy and orbital moments", "method": {"name": "r²SCAN with spin–orbit coupling, by second variation with a local stand-in for r²SCAN's exchange–correlation kernel in the spins' response", "program": "dft", "known_error": "On 20 ferromagnetic metals in our tests, given their measured structures and orders, it had the measured easy direction for 15 and the anisotropy constant within a factor of two for 10, but another order can reverse its sign."}, "notes": ["These values belong to the calculated collinear order, which may well not be the real one, and another order would have others.", "The finest k-mesh has 1,600 points, with 123 empty bands and a smearing of 0.1 eV.", "An element's sites are numbered as they come in the structure.", "The remaining notes are on the crystal's structure and ground state.", "Without a U, r²SCAN can turn an insulating oxide or halide with moments into a metal.", "r²SCAN can give a metal moments that are too large, or that the real one lacks, and can choose the wrong order."], "caution": "The crystal's structure or ground state is in some doubt; see the notes after the results.", "values": {"anisotropy_constant_MJ_per_m3": null}, "structure": {"cell": {"a": 7.331, "c": 4.608}, "sites": [["Ag", "6h", 0.0334, 0.3642, 0.25], ["F", "2c", "1/3", "2/3", 0.25], ["F", "6h", 0.3361, 0.2719, 0.25]], "relaxed_in": "r²SCAN", "starting_structure": "a calculated one from the Open Quantum Materials Database"}, "ground_state": {"method": "r²SCAN", "program": "dft", "energy_above_hull_meV_per_atom": 27, "magnetic_order": "ferromagnetic", "kind_of_order_is_decided_in_this_method": false}, "notes_on_the_results": {"notes": ["None of the figures below is given as a value, since it is an oxide or a halide that comes out as a metal, which is often false and then spoils the anisotropy.", "Spin–orbit coupling is added to the collinear state by second variation. In r²SCAN the spin moments within atomic spheres are Ag 0.22, F1 0.11, F2 0.08 μB. The net spin moment gives μ₀M = 0.11 T.", "The easy axis comes out as c. Spins at right angles to it, along a, cost 0.041 meV per magnetic atom more, so K = 0.185 MJ/m³, to within about 0.071 from the k-points and their smearing.", "Orbital moments within atomic spheres, in second variation, with the spins along c and then along a, and positive where parallel to the atom's spin: Ag 0.043 and 0.057; F1 −0.008 and −0.005; F2 −0.002 and −0.005 μB.", "The remaining notes are on the crystal's structure and ground state.", "The crystal lies 27 meV per atom above another structure of this formula, one built by analogy with a form of ErAg₅F₈, in space group I-42d.", "The magnetic order is undecided, since the lowest states are too close to rank with confidence."]}, "run_times": {"this_property": ["r²SCAN single point with force-theorem magnetic anisotropy, 2 runs (14 atoms, 200 k-points, spin-polarised): 29 s and 82 s (1,600-point k-mesh for the non-self-consistent bands) on 16 vCPUs (AMD EPYC).", "pymatgen, Ewald sums of magnetic dipoles: 1 s on 4 vCPUs (AMD EPYC).", "Together these used 30 vCPU-minutes."]}}